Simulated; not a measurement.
{"formula": "Ba2YSe3", "space_group": "C2/m", "property": "lattice thermal conductivity", "of": {"temperature_K": 600}, "method": {"name": "the phonons' Boltzmann equation with three-phonon, four-phonon and isotope scattering but none by electrons, and wave-like tunnelling between branches, on forces from r²SCAN+rVV10", "program": "The DFT code, phono3py 4.13 and FourPhonon 1.3, with our own scripts for the force constants", "known_error": "In our test on six metals, against the lattice's part in published calculations that have the electrons' scattering, three came within 15% and three were about 2 to 4 times too high, and four carbides and nitrides that we checked for their high values were 4 to 9 times too high."}, "notes": ["The crystal is taken as perfectly ordered, and any mixing of its elements on one kind of site, as in a solid solution, would usually lower the conductivity, and greatly if their masses differ widely.", "The conductivity is a mean over directions, for the perfect lattice as it is at 0 K, whether or not that survives to this temperature.", "The force constants were fitted to the forces in 118 randomly displaced supercells, without the long-range forces of Born charges, which need a gap.", "The strongest bonds set the cubic forces' share, which says little of a loosely held atom.", "The carriers' medians are weighted by the heat that each mode carries, and that of the free path needn't be the product of the other two. These medians follow whichever modes still carry the heat, so more scattering can raise them.", "Branches are counted from the lowest at each wavevector.", "The phonons' mesh has 810 wavevectors, and a listed mode's share of the heat is that of all its equivalent wavevectors together. The modes nearest Γ also stand for the longer waves that the mesh misses, so their shares, and those of the lowest frequencies, depend on the mesh.", "Tunnelling between branches is in the conductivity, and is left out of the shares of the heat and of the medians.", "An element's sites are numbered in the order in which the structure lists them.", "The heat capacity and the diffusivity too are the vibrations' alone.", "The supercells' electrons are smeared by 0.2 eV, which weakens any anomaly that comes from the Fermi surface.", "Wavevectors q are in the reciprocal axes of the conventional cell. After ≡ comes the shortest equivalent one."], "caution": "Some of these results are doubtful; see the notes after them.", "values": {"conductivity_W_per_m_K": 2.7, "conductivity_by_axis_W_per_m_K": {"a": 2.9, "b": 2.7, "c": 2.7}, "isotopically_pure_conductivity_W_per_m_K": 2.7, "conductivity_in_100_nm_grains_W_per_m_K": 2.1, "conductivity_by_axis_within_one_100_nm_grain_W_per_m_K": {"a": 2.2, "b": 2.0, "c": 2.1}, "frequency_below_which_heat_is_carried_in_100_nm_grains_cm-1": {"50%": 51, "90%": 94}, "percent_of_heat_by_the_lowest_three_branches_in_100_nm_grains": 67, "lattice_thermal_diffusivity_mm2_per_s": 2.1, "isochoric_heat_capacity_MJ_per_m3_K": 1.33, "heat_carriers": {"median_free_path_nm": 24, "median_speed_km_per_s": 2.0, "median_lifetime_ps": 8.7, "percent_of_heat_capacity_that_carries_half_the_heat": 2.3}, "frequency_below_which_heat_is_carried_cm-1": {"50%": 46, "90%": 88}, "percent_of_heat_by_frequency_cm-1": {"0 to 20": 14, "20 to 40": 26, "40 to 60": 31, "60 to 80": 15, "80 to 100": 8, "100 to 120": 5, "over 120": 1}, "percent_of_heat_by_branch": {"1": 33, "2": 22, "3": 19, "4": 3, "5": 3, "6": 2, "7 to 36": 18}, "modes_that_carry_the_most_heat": [{"branch": 1, "at": "q = (0, 1/5, 0)", "equivalent_wavevectors": 2, "frequency_cm-1": 10, "speed_km_per_s": 1.9, "lifetime_ps": 260, "percent_of_heat": 1.9}, {"branch": 2, "at": "q = (1/9, 0, −1/9)", "equivalent_wavevectors": 2, "frequency_cm-1": 11, "speed_km_per_s": 1.9, "lifetime_ps": 250, "percent_of_heat": 1.8}, {"branch": 3, "at": "q = (1/9, 0, 0)", "equivalent_wavevectors": 2, "frequency_cm-1": 20, "speed_km_per_s": 3.8, "lifetime_ps": 56, "percent_of_heat": 1.6}, {"branch": 3, "at": "q = (0, 0, 1/9)", "equivalent_wavevectors": 2, "frequency_cm-1": 20, "speed_km_per_s": 3.8, "lifetime_ps": 51, "percent_of_heat": 1.5}, {"branch": 1, "at": "q = (1/9, 0, −1/9)", "equivalent_wavevectors": 2, "frequency_cm-1": 11, "speed_km_per_s": 1.9, "lifetime_ps": 210, "percent_of_heat": 1.4}, {"branch": 1, "at": "q = (0, 1/5, 1/9)", "equivalent_wavevectors": 4, "frequency_cm-1": 14, "speed_km_per_s": 2.1, "lifetime_ps": 83, "percent_of_heat": 1.2}, {"branch": 1, "at": "q = (1/9, 1/5, 0)", "equivalent_wavevectors": 4, "frequency_cm-1": 14, "speed_km_per_s": 2.0, "lifetime_ps": 76, "percent_of_heat": 1.1}, {"branch": 3, "at": "q = (0, 1/5, 0)", "equivalent_wavevectors": 2, "frequency_cm-1": 21, "speed_km_per_s": 4.1, "lifetime_ps": 24, "percent_of_heat": 0.8}], "heat_capacity_weighted_anharmonic_linewidth_percent_of_frequency": 2.4, "that_linewidth_without_four_phonon_scattering_percent": 0.9, "cubic_forces_at_classical_thermal_displacements_percent_of_harmonic": 26, "four_phonon_percent_of_heat_carrying_phonons_scattering": 12, "tunnelling_percent_of_conductivity": 7}, "structure": {"cell": {"a": 7.63, "b": 13.204, "c": 7.781, "beta": 109.17}, "sites": [["Ba", "2a", 0, 0, 0], ["Ba", "2d", 0, 0.5, 0.5], ["Ba", "4g", 0, 0.3402, 0], ["Y", "4h", 0, 0.1678, 0.5], ["Se", "4i", 0.2155, 0, 0.7176], ["Se", "8j", 0.2463, 0.1786, 0.2759]], "relaxed_in": "r²SCAN+rVV10", "starting_structure": "a guess, made by putting other elements into a known structure and scaling its cell"}, "ground_state": {"method": "r²SCAN+rVV10", "program": "dft", "energy_above_hull_meV_per_atom": 34, "magnetic_order": "none"}, "notes_on_the_results": {"notes": ["Its phonons live so long that scattering by electrons, which is left out, may well dominate. So the conductivity may be several times too high, and fall too fast with temperature.", "In r²SCAN+rVV10 the crystal has no gap, or one of under 0.1 eV. Heat that electrons carry, which is most of a good metal's, is left out, and so is their scattering of phonons. In our test, InAs, InSb and black phosphorus, whose calculated gaps are under 0.1 eV, came within 13% of their measured conductivities. Cu, TiC and θ-TaN came within 15% of the lattice's part in published calculations that have that scattering, but W was 4 times as high. Al was about 2 to 3.5 times as high as published even without it. TiN, HfN, TaC and NbC, which were checked for their high values, were 4 to 9 times as high as published lattice parts.", "The conductivity would be 17% higher without four-phonon scattering, and unchanged in the relaxation-time approximation.", "Our own correction for the longest sound waves, which phono3py's mesh samples poorly, gives 7% of the conductivity.", "The grains' walls are taken to scatter every phonon. The conductivity in grains includes 0.19 W/(m K) of tunnelling, which was calculated again with the walls' scattering added to the modes' widths. The values by axis within one grain include tunnelling.", "Tunnelling isn't calculated again for the mean values without four-phonon scattering and with one isotope of each element, but is held at 0.19 W/(m K).", "By the fitted force constants, the lowest optical mode at Γ is 73 cm⁻¹, with 63% of its kinetic energy on Ba (25% on Ba2 and 24% on Ba3) and 34% on Se (20% on Se1 and 14% on Se2); and the lowest mode of the waves that double the cell, at the zone-boundary point q = (1, 0, 0) ≡ (0, 1, 0), is 43 cm⁻¹, with 62% of its kinetic energy on Ba (24% on Ba2 and 22% on Ba1) and 32% on Se (25% on Se1). A mode can be low because its atoms are heavy, so these shares needn't show which atom is held most loosely.", "A separate calculation of its harmonic spectrum, by frozen waves, found no imaginary mode at its own wavevectors."]}, "run_times": {"this_property": ["Drawing of randomly displaced supercells: 1 s on 4 vCPUs (AMD EPYC).", "r²SCAN+rVV10 single point, 122 runs: from 16 s (36 atoms, 24 k-points) to 3.3 min (60 atoms, 36 k-points) on 16 vCPUs, summing to 98 min.", "phono3py and FourPhonon, phonon Boltzmann transport with three-phonon scattering and randomly sampled four-phonon processes, after a fit of force constants to given forces (12 atoms, 810 three-phonon q-points): 8.6 min on 16 vCPUs (Intel Xeon).", "Together these used 28 vCPU-hours."]}}